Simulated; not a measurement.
{"formula": "Mg2Nb2Ir3", "space_group": "R-3m", "property": "orbital make-up of the electronic states", "method": {"name": "r²SCAN, with Löwdin's projections of the states", "program": "our DFT code", "known_error": "In our tests on 61 crystals, our DFT code and VASP agreed within 0.05 eV on a centre and 1 point on a share nine times in ten, but another choice of orbitals often changes a share by 10 to 60% of itself, and typically moves a centre by 0.1 eV, or by 0.3 for an early metal's d and 0.7 for a metal's p."}, "notes": ["Our DFT code projects the states on free atoms' orbitals, made orthogonal by Löwdin's method, and our own script averages over energy, so counts and shares are approximate.", "A shell's centre is the mean energy of the middle 80% of its filled states, over all its element's atoms, and its marks are the means around their 10% and 90% points. Its count includes its share of the bonds, so a formally empty shell has one too.", "Energies are from the Fermi level, and states are counted down to −12 eV, or −17 for Nb 4d. A shell may have gaps between its marks, so its centre is a mean and needn't be a level. Weight in a distant band can pull a mark far out, and the centre too.", "Densities of states are of both spins, and are converged to about 5%, except beside narrow peaks and in dips. Those at the Fermi level are averaged over about 0.1 eV, so beside a steep edge they take in its tail.", "The rest of the states lies in shells that aren't named, such as most elements' outer s, or in no orbital, as between the atoms. Most metals' empty p shells aren't projected on, so their neighbours' counts and shares take in part of that weight.", "These states are calculated without spin–orbit coupling, which would split Ir 5d."], "values": {"filled_shells": {"Nb 4d": {"electrons_per_atom": 4.2, "centre_eV": -3.43, "lower_mark_eV": -5.7, "upper_mark_eV": -0.8}, "Ir 5d": {"electrons_per_atom": 8.0, "centre_eV": -3.42, "lower_mark_eV": -5.3, "upper_mark_eV": -1.5}}, "states_at_the_fermi_level_per_eV_per_atom": 0.32, "mean_states_per_eV_per_atom_in_ranges_from_the_fermi_level": {"−1.5 to 0 eV": 0.49, "−0.3 to 0 eV": 0.35, "0 to 0.3 eV": 0.42, "0 to 1.5 eV": 0.71}, "shares_at_the_fermi_level_percent": {"Nb 4d": 37, "Ir 5d": 30, "the rest": 33}, "states_at_the_fermi_level_per_eV_per_atom_of_its_element": {"Nb 4d": 0.42, "Ir 5d": 0.23}}, "structure": {"cell": {"a": 4.449, "c": 21.589}, "sites": [["Mg", "6c", 0, 0, 0.1324], ["Nb", "6c", 0, 0, 0.3837], ["Ir", "3a", 0, 0, 0], ["Ir", "6c", 0, 0, 0.262]], "relaxed_in": "r²SCAN", "starting_structure": "a calculated one from the Alexandria database"}, "ground_state": {"method": "r²SCAN", "program": "our DFT code", "energy_above_hull_meV_per_atom": 53, "magnetic_order": "none"}, "notes_on_the_results": {"notes": ["Within 1.5 eV of the Fermi level the density of states, per eV and atom and averaged over about 0.1 eV, is highest (1.69) at +1.40 eV. Within 1.5 eV of the Fermi level it is lowest (0.32) at the Fermi level."]}, "run_times": {"this_property": ["Our DFT code, r²SCAN single point with density of states (7 atoms, 9×9×9 k-mesh, 17×17×17 k-mesh for the density of states): 19 s on 16 vCPUs (AMD EPYC)."]}}